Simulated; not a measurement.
{"step": "Rh(cod)(Cp)* → Rh(cyclo[CCH2CH2CHCHCH2CH2CH])(Cp)* + H*", "covered_by": "CO*, 13 in the cell, or 7.3 a nm²", "abbreviations": {"cod": "1,5-cyclooctadiene, C8H12", "Cp": "cyclopentadienyl, C5H5"}, "face": "Rh(211)", "about": "Part of a network of reactions for the thermal atomic layer deposition of Rh on itself. The slab was cut from the crystal at rev-vdW-DF2's lattice (a = 3.811 Å), and is 8.4 Å thick, with its lowest 50% of atoms held. It has (111) terraces three atoms wide, between (100) steps. In rev-vdW-DF2's tests of this slab with Cl, CO and an adatom, a finer k-mesh than the energies' moved an energy of adsorption by up to 0.02 eV (1.3%), a wider cell (where the site was the same) by 0.006 eV (0.4%), and more held layers by 0.03 eV (1.7%), where the percentages are of those energies' mean size. The clean slab has no moment in rev-vdW-DF2, but r²SCAN+rVV10 has a magnetic state that is 2 meV an atom lower, which isn't used.", "method": "Plane-wave PAW DFT in our DFT code. rev-vdW-DF2 made the structures and vibrations, from starts that learned potentials proposed, and r²SCAN+rVV10, optB88-vdW and RPBE are single points on those structures. optB88-vdW is close kin to rev-vdW-DF2, so their agreement shows little. RPBE has no dispersion, so it binds large fragments too weakly, to the slab and to each other. A star marks what is adsorbed. Energies are electronic, with no zero-point energy unless they say so. PET-MAD ran with D3 dispersion. The slab is Rh120, with its lowest 60 atoms held, in a cell of 1.78 nm² by 27.5 Å, with a dipole correction. Its k-mesh is 2×2 shifted for structures and 2×2 shifted for energies, which are extrapolated from a Gaussian smearing of 0.2 eV. Each energy had a search for lower electronic states. rev-vdW-DF2's also tested for a magnet, and the other methods have spin only where it found one. In a bond or a structure the slab's atoms are marked (s) and the layer's (l), and z is from the slab's highest atom under the layer alone. Atoms count as bonded within 1.22 times the sum of their covalent radii plus 0.1 Å, and hollows of different stacking aren't told apart. Wavenumbers are with the slab held still, so by the reduced mass the stretch of a bond to one of its atoms is too low, by up to about half where that atom is much the lighter. The layer is held still too, so the stretch of a heavy atom's bond to one of its light atoms can be several times too low. The layer's copies are spectators, and whatever the equation names is added to them. Every structure has that same count, which stay whole on the slab but are arranged anew, and its energy is taken against the layer alone, as its own search arranged it, which needn't be the lowest way. What is added can squeeze the spectators into the rest of a small cell, which can cost more than on a wide face at this coverage. Only a metal atom that is added, bare or in a complex, may bond to spectators, and not if one of its ligands is their like. Any other bond to one counts as another species, and so as another step. Whether such a layer would form, or last at a process's temperature, isn't tested here. Each reactant and product is at its lowest found, in a cell of its own with the whole layer. But Rh(cod)(Cp)* was sought by landing the free molecule, so a lower form may lie behind a barrier. A path may pass through such a form, and the values still count from the given one.", "the_layer_alone_in_rev-vdW-DF2": {"copies_by_their_bonds": {"C to 2 Rh": 9, "C to 3 Rh": 4}}, "search": "The learned potential PET-MAD began 18 scans and 40 guesses with the bonds half made, tried tops in 64 further arrangements of the spectators, and refined the lowest. Another search began from a low pose of Rh(cod)(Cp)* that DFT had relaxed. DFT tried only the lowest few paths, and a lower one may exist. Moves between sites, of the spectators too, are taken to be faster than the step.", "known_errors": ["Against 15 barriers of small molecules on Ru, Rh, Ir and NiAl, derived from measurements (three are those of functionals that match molecular beams, one of them RPBE), the mean absolute error was 0.41 eV (46% of the mean size) in rev-vdW-DF2, 0.50 (55%) in r²SCAN+rVV10, 0.35 (39%) in optB88-vdW and 0.16 (18%) in RPBE. On average rev-vdW-DF2 put the 7 from the gas 0.56 eV (77%) too low, the 5 splittings on the surface 0.29 eV (31%) too low and the 3 recombinations 0.28 eV (22%) too high. In rev-vdW-DF2, 29 differences between them of over 0.2 eV (0.87 on average) were 58% off, and 86% had the right sign. So rev-vdW-DF2 missed our pass mark (0.2 eV and 25%, with differences under 50% off and 85% right in sign). RPBE met it. Trends between faces are barely tested. No measured case had a halogen, a precursor or a large ligand, or was on Mo or a silicide.", "In all 26 whole reactions that were checked against tabulated enthalpies (of metal halides, carbonyls and RuO₄), all four methods put the way from the gaseous precursor to the film too far uphill, by a mean 1.6 to 1.9 eV a molecule (47% to 57% of the mean size). Their spread doesn't show this error, and how it's shared among the steps is unknown.", "That check is of clean faces. Among spectators only two values were checked, water's binding among O on Ru and CO's barrier to burning among O on Rh (with 0.44 of a layer, against the measured 0.5), and the mean absolute error was 0.18 eV (20% of the mean size) in rev-vdW-DF2, 0.33 (37%) in r²SCAN+rVV10, 0.18 (21%) in optB88-vdW and 0.27 (30%) in RPBE. These are too few for a pass.", "A lower arrangement may exist. A fragment that is no step's reactant has seldom had such a start.", "Of 161 random states and tops on covered faces, a search twice as long from another seed found one lower by over 0.1 eV for 29 (18%), by 1.12 eV at most, and only a higher one for 25. It found one for 1 of the 2 that had none.", "In 14 random cases with no spin in the narrower cells, VASP's r²SCAN+rVV10 gave the saddles' heights over their two ends within 0.008 eV of this program's on average (1.0% of their mean size), and 0.04 eV at worst."], "outcome": "The top is a saddle that was converged on DFT's forces, with a negative curvature along its mode. DFT relaxations from its two sides gave the structures before and after it. Those could stop at 0.05 eV/Å, so either may be a shelf and no true minimum.", "top_above_the_reactants_eV": {"covered": {"rev-vdW-DF2": 0.51, "r²SCAN+rVV10": 0.48, "optB88-vdW": 0.62, "RPBE": 0.75, "range": "0.27 eV, 46% of their mean size (0.14 eV without RPBE)"}, "clean": {"rev-vdW-DF2": 0.34, "r²SCAN+rVV10": 0.33, "optB88-vdW": 0.42, "RPBE": 0.36}}, "top_above_the_free_molecule_eV": {"covered": {"rev-vdW-DF2": -1.56, "r²SCAN+rVV10": -2.21, "optB88-vdW": -1.44, "RPBE": 2.86, "range": "5.07 eV, 251% of their mean size (0.77 eV without RPBE)", "signs": "differ, but only by RPBE's"}, "clean": {"rev-vdW-DF2": -2.82, "r²SCAN+rVV10": -3.44, "optB88-vdW": -2.65, "RPBE": 0.55}}, "rise_of_the_top_from_the_clean_face_eV": {"rev-vdW-DF2": 1.26, "r²SCAN+rVV10": 1.23, "optB88-vdW": 1.21, "RPBE": 2.32, "range": "1.11 eV, 74% of their mean size (0.05 eV without RPBE)", "signs": "agree"}, "entrance": "PET-MAD pressed the molecule through the layer onto the slab and lifted it off in several ways, and DFT relaxed only the highest point of the lowest one or two, with the height of its centre held and springs that keep its bonds from stretching far, which can raise it. A point whose layer then moved by over 0.8 Å is passed over, so the easiest way in may be lower. It lay 2.1 Å from the slab, and at -0.38 eV against the free molecule in rev-vdW-DF2. So no clear barrier over the gas was seen, but the potential may hide one further in. The layer moved by up to 0.6 Å in that relaxation, so a point further in may lie higher.", "rates": {"about": "By transition-state theory, at kT/h over the highest in free energy of the top and the two sides, with no tunnelling, diffusion or count of equivalent paths. Where two fragments meet, a constant is per site, and is to be multiplied by both coverages. The adsorbate's atoms vibrate harmonically on a rigid slab, with imaginary modes and those under 50 cm⁻¹ raised to that, which understates the entropy of what is loosely bound. They leave out the layer's own vibrations and the entropy of its arrangements. The products apart have no energy here, so no rise to them is counted.", "°C": [200, 300, 400], "forward": {"rev-vdW-DF2_zero_point_change_to_the_top_eV": -0.15, "rev-vdW-DF2_prefactor_over_the_top_at_300_°C_per_s": "4.1e+12", "log10_rate_constant_per_s": {"rev-vdW-DF2": [8.7, 9.5, 10.0], "r²SCAN+rVV10": [9.0, 9.7, 10.2], "optB88-vdW": [7.6, 8.5, 9.2], "RPBE": [6.2, 7.4, 8.2], "range": [2.8, 2.3, 2.0], "range_without_RPBE": [1.4, 1.2, 1.0]}}, "from_the_gas": {"about": "Of an ideal gas that is trapped at every collision, and then either leaves or takes this step, on 15 sites a nm². It assumes a free way to where the path begins, which may be a ready hole in the layer, so the real chance may be orders of magnitude lower.", "collisions_per_site_and_s_at_10_Pa": [4900.0, 4400.0, 4100.0], "log10_chance_per_collision_if_the_way_in_is_free": {"rev-vdW-DF2": [0.0, 0.0, 0.0], "r²SCAN+rVV10": [0.0, 0.0, 0.0], "optB88-vdW": [0.0, 0.0, 0.0], "RPBE": [-36.0, -30.8, -27.0], "range": [36.0, 30.8, 27.0], "range_without_RPBE": [0.0, 0.0, 0.0]}}}, "in_rev-vdW-DF2": {"apart": {"Rh(cod)(Cp)*": "Rh to 3 Rh; C to 1 Rh (×4)"}, "along_the_path": {"before": {"eV_against_the_top_on_the_structures_mesh": -0.51, "parting_C14–H15_Å": 1.11, "bonded": "Rh to 3 Rh; C to 1 Rh (×4)"}, "top": {"eV_against_the_top_on_the_structures_mesh": 0.0, "parting_C14–H15_Å": 1.58, "bonded": "Rh to 4 Rh; C to 1 Rh (×5); H to 1 Rh"}, "after": {"eV_against_the_top_on_the_structures_mesh": -0.35, "parting_C14–H15_Å": 2.45, "bonded": "Rh to 4 Rh; C to 1 Rh (×5); H to 3 Rh"}}, "at_the_top": {"bonds_to_the_slab_Å": {"Rh1–Rh(s)": [2.63, 2.69, 2.9, 3.03], "C14–Rh(s)": [2.13], "H15–Rh(s)": [1.64], "C22–Rh(s)": [2.21], "C24–Rh(s)": [2.19], "C26–Rh(s)": [2.28], "C30–Rh(s)": [2.3]}, "own_bonds_Å": {"Rh1–C2": 2.21, "Rh1–C4": 2.21, "C2–C4": 1.4, "C4–C6": 1.52, "C6–C9": 1.55, "Rh1–C12": 2.14, "C9–C12": 1.52, "Rh1–C14": 2.11, "C12–C14": 1.43, "C14–C16": 1.51, "C2–C19": 1.51, "C16–C19": 1.54, "C22–C24": 1.47, "C24–C26": 1.43, "Rh1–C28": 2.14, "C26–C28": 1.46, "C22–C30": 1.43, "C28–C30": 1.47}, "bader_charge_e": 0.59, "bader_charges_e": {"Rh1": 0.4, "C2": -0.07, "C4": -0.07, "C6": 0.05, "C9": 0.04, "C12": -0.06, "C14": -0.18, "C16": 0.03, "C19": 0.05, "C22": -0.09, "C24": -0.08, "C26": -0.08, "C28": -0.06, "C30": -0.08}, "work_function_eV": {"the_layer_alone": 6.81, "with_it": 5.54}, "wavenumbers_cm-1": "826i 61 82 89 103 122 133 166 173 186 196 233 262 275 305 314 325 355 360 372 431 468 477 512 555 561 612 661 683 759 761 771 789 792 806 811 840 843 863 881 895 909 927 951 957 972 973 978 1009 1011 1038 1047 1055 1079 1138 1161 1175 1202 1210 1230 1231 1247 1272 1283 1300 1302 1314 1330 1348 1359 1367 1374 1432 1437 1457 1476 1743 2604 2921 2944 2953 2965 2975 2999 3039 3059 3069 3071 3083 3102 3110 3130 3133", "to_the_nearest_spectators_Å": ["H23–O(l) 2.39", "H13–O(l) 2.46", "H27–O(l) 2.48"], "structure_Å": "Rh1 0.00 0.00 1.64; C2 -1.60 -1.18 2.60; H3 -1.58 -2.16 2.12; C4 -0.62 -0.89 3.56; H5 0.10 -1.68 3.80; C6 -0.81 0.19 4.61; H7 0.11 0.28 5.20; H8 -1.58 -0.14 5.32; C9 -1.18 1.58 4.03; H10 -0.70 2.36 4.63; H11 -2.26 1.76 4.11; C12 -0.75 1.77 2.58; H13 -0.02 2.57 2.41; C14 -1.57 1.39 1.47; H15 -1.74 2.71 0.62; C16 -2.94 0.81 1.74; H17 -3.61 1.59 2.14; H18 -3.36 0.51 0.74; C19 -2.92 -0.44 2.64; H20 -3.71 -1.13 2.32; H21 -3.16 -0.17 3.68; C22 3.51 -0.50 1.36; H23 4.47 -1.01 1.22; C24 3.36 0.95 1.17; H25 4.19 1.59 0.86; C26 2.32 1.41 2.03; H27 2.21 2.45 2.34; C28 1.80 0.28 2.77; H29 1.54 0.38 3.82; C30 2.53 -0.91 2.31; H31 2.58 -1.83 2.88; Rh(s) -1.06 1.80 -0.56; Rh(s) -0.46 -0.79 -0.89; Rh(s) 1.97 -1.54 0.17; Rh(s) 1.60 1.12 -0.12; O(l) 4.86 -3.35 1.51; O(l) 1.04 4.78 2.57; O(l) 3.86 4.04 1.42"}}, "notes": ["In RPBE the reactant lies above the free molecule at this structure, so barriers and rates from that state mean little there."], "doubts": ["Some of these results are doubtful; see the notes after them."], "notes_on_the_results": {"doubts": ["Rh(cod)(Cp)* has a ring that lies on the surface, and holds its Rh by only one carbon, so it's well on the way to splitting.", "Rh(cod)(Cp)* on the clean face has a ring that lies on the slab, and holds its Rh by only one carbon, so it's well on the way to splitting."]}, "run_times": ["a search for a fragment's layers with the learned potential PET-MAD (192 atoms): 8,826 s on 16 vCPUs (AMD EPYC).", "anneals by molecular dynamics, and relaxations with a learned potential, and not DFT (146 atoms): 90 s on one shared H100.", "relaxations with a learned potential, and not DFT (146 atoms): 2 s on one shared H100.", "rev-vdW-DF2 relaxation of a slab in our DFT code, 4 runs (146 atoms): 480 to 1,630 s each on 16 vCPUs (AMD EPYC, Intel Xeon).", "rev-vdW-DF2 single point on a slab in our DFT code, with a search for lower electronic states, 4 runs (146 to 177 atoms): 110 to 1,074 s each on 16 vCPUs (AMD EPYC, Intel Xeon).", "a search for a fragment's poses with the learned potential PET-MAD (151 atoms): 1,930 s on 16 vCPUs (Intel Xeon).", "a search for a step's saddles with the learned potential PET-MAD, 3 runs (151 to 177 atoms): 1,233 to 2,197 s each on 16 vCPUs (AMD EPYC, Intel Xeon).", "a search for a fragment's poses among spectators with the learned potential PET-MAD (177 atoms): 2,017 s on 16 vCPUs (AMD EPYC).", "rev-vdW-DF2 search for a saddle and its ends in our DFT code, with the learned potential PET-MAD choosing the steps, 2 runs (177 atoms): 3,994 to 4,563 s each on 16 vCPUs (Intel Xeon).", "r²SCAN+rVV10 single point on a slab in our DFT code, with a search for lower electronic states, 2 runs (146 to 177 atoms): 307 to 1,284 s each on 16 vCPUs (AMD EPYC, Intel Xeon).", "optB88-vdW single point on a slab in our DFT code, with a search for lower electronic states, 2 runs (146 to 177 atoms): 131 to 420 s each on 16 vCPUs (AMD EPYC, Intel Xeon).", "RPBE single point on a slab in our DFT code, with a search for lower electronic states, 2 runs (146 to 177 atoms): 243 to 360 s each on 16 vCPUs (Intel Xeon).", "rev-vdW-DF2 force constants of an adsorbate by finite differences in our DFT code, 6 runs (177 atoms): 2,791 to 7,806 s each on 16 vCPUs (Intel Xeon)."]}